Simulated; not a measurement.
{"title": "Co-reactant's ligand exchange, on α-cristobalite SiO₂(101) with 4.9 single silanols per nm²: first La(iPrCp)₃ binds at O–H and loses iPrCp as iPrCpH; and in this step H₂O replaces the grafted group's iPrCp with OH, releasing iPrCpH, helped by one H₂O from the gas, which passes the proton on", "sort": "co-reactant's ligand exchange", "process": "Steps of this sort occur in a co-reactant's half-cycle of atomic layer deposition. These molecules and this surface are one of many combinations that were calculated for comparison, and need not be a working process.", "equation": "O–La(iPrCp)₂* + H₂O + H₂O → O–La(iPrCp)(OH)* + iPrCpH + H₂O", "notation": "A star marks what is bound to the surface. The atoms before a grafted atom count the surface's hydrogens that its ligands have taken, and it may be bonded to more. iPrCp is isopropylcyclopentadienyl. Energies from the gas include the helping molecule's own adsorption.", "surface": "α-cristobalite SiO₂(101) with 4.9 single silanols per nm², carrying the product of O–H* + La(iPrCp)₃ → O–La(iPrCp)₂* + iPrCpH. Its La atom is bonded to two O and two OH of the face's own", "molecules": ["La(iPrCp)₃, tris(isopropylcyclopentadienyl)lanthanum", "H₂O, water", "iPrCpH, 1-isopropylcyclopentadiene"], "series": [{"series": "on α-cristobalite SiO₂(101) with 4.9 single silanols per nm²: first LaL₃ binds at O–H and loses L as HL; and in this step H₂O replaces the grafted group's L with OH, releasing HL, helped by one H₂O from the gas, which passes the proton on", "what_changes": "the ligand L", "here": "iPrCp"}, {"series": "on α-cristobalite SiO₂(101) with 4.9 single silanols per nm²: first La(iPrCp)₃ binds at O–H and loses iPrCp as iPrCpH; and in this step H₂O replaces the grafted group's iPrCp with OH, releasing iPrCpH, with or without a helper, whose own adsorption counts in energies from the gas", "what_changes": "the helping molecule", "here": "one H₂O from the gas, which passes the proton on"}], "method": {"slab": "The slab was cut from the bulk crystal, with two sheets of tetrahedra. Its lowest layers are held at the bulk's places, and their cut bonds are capped with H. Its top was annealed with the learned potential PET-MAD-S 1.6, and r²SCAN+rVV10 then chose among several forms. The cell has r²SCAN+rVV10's own lattice constants. For this record DFT relaxed all but the 40 held atoms of the slab's 150 (LaSi₃₂C₁₆H₃₇O₆₄), in a periodic cell of 12.86 by 12.86 Å at 99° (1.63 nm²) that is 27.5 Å high. Any DFT that went into making the slab beforehand, as for its lattice constants, was done in our DFT code, another plane-wave PAW code.", "dft": "Plane-wave PAW DFT in VASP 6.6.1, with a cutoff of 500 eV, the Γ point alone, Gaussian smearing of 0.01 eV and a dipole correction. Each gas is one molecule in a box, at the same cutoff. The PAW datasets are VASP's C_GW_new, H_GW, La_GW, O_GW_new and Si, whose projectors are applied in real space on slabs. Structures were converged on r²SCAN+rVV10's own forces, to 0.03 eV/Å unless a doubt says otherwise, by our optimiser, in which a learned potential only chooses the next point. Each energy is then a single point from a fresh start, with its total moment held at a whole number. Where a closed shell on a slab had orbitals that polarise easily, or a narrow gap, a start with opposed moments was tried too, and a triplet if that won, if the gap was narrow or, in r²SCAN+rVV10, if one atom had filled and empty levels close together. A molecule with a small gap was tried at other total moments. Other methods began from r²SCAN+rVV10's moments, and on a slab kept an open shell's total. The lowest state is given, and that search can miss a lower one. The values in HSE06-D3(BJ), rev-vdW-DF2 and RPBE are such single points on r²SCAN+rVV10's structures, and not those methods' own minima or saddles. RPBE has no dispersion term, so can put a state that dispersion binds, as it does a large adsorbed molecule, far too high. Short launches in RPBE start each run, seed its spins, and print the charges of r²SCAN+rVV10's orbitals, which they then hold still. Their energies and forces, of which VASP can warn, aren't used.", "search": "Paths were searched with the potential PET-MAD (PET-MAD-S 1.6, learned from r²SCAN without spin), with D3(BJ) added. From 4 choices of reacting atoms it relaxed 288 poses with the bonds half made, tried to climb from 35 of them to saddles, and drove the bonds from 20 other starts, and found 29 paths, repeats included. A second learned potential made 171 further searches for saddles and relaxed 200 poses of the adsorbed gas. 8 of the lowest paths were then tried in DFT. The record gives one that runs downhill from the gas if there is one, and otherwise the lowest, preferring those without side reactions. Each saddle has a negative curvature in DFT, and was followed down on both sides. A lower path, or another reaction altogether, may exist. Any barrier between the gas and the path's start wasn't searched for in DFT.", "zero_point_terms": "They are harmonic, from the vibrations of 18 atoms at and around the reacting bonds, with all the others held. Each is for r²SCAN+rVV10's own states, and needn't suit a method whose value is between others. None is given for a value whose free molecule isn't wholly among those atoms. DFT's are from central differences of 0.03 Å, which soften the turning of an X–H, so that a free H₂'s or HF's reads up to about 200i cm⁻¹. "}, "known_errors": ["This sort of step missed our check against measurements. Against 4 measured apparent activation energies, of silanes with silica's OH and of water with Al–CH₃, with zero-point terms added, r²SCAN+rVV10 was off by 0.27 eV on average (31% of their mean size), and too low in 2. On the same structures the error was 0.26 eV (30%) in HSE06-D3(BJ), 0.28 eV (33%) in rev-vdW-DF2, 0.48 eV (56%) in RPBE. Of 5 differences over 0.3 eV between those cases, r²SCAN+rVV10 had the right sign in 3, and was off by 0.45 eV (55%) on average. One reference was measured in supercritical CO₂, and one is our slope through two measured rates. No barrier of a metal precursor, or on a nitride, was checked. As a rough test of energies, one molecule's ligand exchanges in r²SCAN+rVV10 released this share of a whole cycle's measured heat, which includes the film's condensation: 72% for Al₂O₃. These checks, and any counts of repeated searches, are from calculations in our DFT code, another code. On our DFT code's structures for 81 cases, VASP's barriers and energies differed from that code's by a mean 0.016 eV in r²SCAN+rVV10 (1.4% of their mean size), by 0.009 eV or less in HSE06-D3(BJ) and RPBE (under 1%), and by 0.031 eV in rev-vdW-DF2 (3%). In the 38 quickest of 64 cases that were repeated whole, r²SCAN+rVV10's values differed by a median 0.013 eV (1%). But three of those searches ended with another path or site, and had values up to fourfold, or 1.5 eV, apart.", "In 97 random steps of this kind, searched with one potential, a second search with twice the tries found a path more than 0.1 eV lower, or one with no barrier, in 16, where barriers averaged 0.9 eV. Three slower ones hadn't ended, and neither search can find a mechanism that wasn't among its routes.", "In our DFT code, a finer k-mesh moved barriers and reaction energies by under 0.01 eV on average (under 1%), and by 0.17 eV at most.", "Energies are electronic ones, extrapolated to no smearing, with no zero-point, thermal or entropy terms and no spin–orbit coupling. They hold for this slab and coverage, and the slab's size wasn't varied for this case."], "doubts": ["Some of these results are doubtful; see the notes after them."], "reacting_bonds": {"site_and_mechanism": "at the grafted La, with H₂O passing the proton on", "bonds_to_form": ["H152–O154", "H155–C137", "La112–O151"], "bonds_to_break": ["O154–H155", "O151–H152"], "bonds_free_to_break_or_stay": ["La112–C132", "La112–C133", "La112–C137", "La112–C138", "La112–C139"]}, "outcome": "One saddle was found on the path. The path's largest rise is from the adsorbed complex to the products apart.", "values": [{"quantity": "barrier", "definition": "The energy of the saddle less that of the adsorbed complex. The path itself starts 0.43 eV above the latter, and no barrier between those two was calculated.", "eV": {"r²SCAN+rVV10": 1.45, "HSE06-D3(BJ)": 1.55, "rev-vdW-DF2": 1.38, "RPBE": 1.31}, "agreement": "The slab's 3 methods with dispersion span 0.17 eV, or 12% of r²SCAN+rVV10's value.", "zero_point_term_to_add_eV": {"r²SCAN+rVV10": -0.18}}, {"quantity": "saddle's energy from the gas", "definition": "The energy of the saddle less that of the reactants apart. It's negative where the saddle lies below the gas's level.", "eV": {"r²SCAN+rVV10": -0.27, "HSE06-D3(BJ)": -0.06, "rev-vdW-DF2": -0.24, "RPBE": 0.56}, "agreement": "The slab's 3 methods with dispersion agree on the sign, and span 0.21 eV, or 78% of r²SCAN+rVV10's value. RPBE, without dispersion, has the opposite sign to r²SCAN+rVV10.", "zero_point_term_to_add_eV": {"r²SCAN+rVV10": 0.04}}, {"quantity": "reverse barrier", "definition": "The energy of the saddle less that of the path's end.", "eV": {"r²SCAN+rVV10": 0.74, "HSE06-D3(BJ)": 0.92, "rev-vdW-DF2": 0.77, "RPBE": 1.05}, "agreement": "The slab's 3 methods with dispersion span 0.18 eV, or 24% of r²SCAN+rVV10's value.", "zero_point_term_to_add_eV": {"r²SCAN+rVV10": -0.1}}, {"quantity": "largest rise", "definition": "Each method's own largest rise from one state to a later one, between the reactants and the products, among the states that it calculated. In r²SCAN+rVV10 it's from the adsorbed complex to the products apart.", "eV": {"r²SCAN+rVV10": 2.21, "HSE06-D3(BJ)": 2.1, "rev-vdW-DF2": 1.98, "RPBE": 1.31}, "agreement": "The slab's 3 methods with dispersion span 0.23 eV, or 10% of r²SCAN+rVV10's value."}, {"quantity": "adsorption energy", "definition": "The energy of the adsorbed complex less that of the reactants apart. It's negative where the gas binds, before it reacts. Only places near the reacting sites were searched.", "eV": {"r²SCAN+rVV10": -1.72, "HSE06-D3(BJ)": -1.61, "rev-vdW-DF2": -1.62, "RPBE": -0.75}, "agreement": "The slab's 3 methods with dispersion agree on the sign, and span 0.11 eV, or 6% of r²SCAN+rVV10's value. RPBE, without dispersion, has the same sign as r²SCAN+rVV10.", "zero_point_term_to_add_eV": {"r²SCAN+rVV10": 0.23}}, {"quantity": "reaction energy", "definition": "The energy of the products apart less that of the reactants apart. It's negative where the step releases energy. The surface after was relaxed from this path's end, and may not be in its lowest form.", "eV": {"r²SCAN+rVV10": 0.49, "HSE06-D3(BJ)": 0.49, "rev-vdW-DF2": 0.36, "RPBE": -0.51}, "agreement": "The slab's 3 methods with dispersion agree on the sign, and span 0.13 eV, or 27% of r²SCAN+rVV10's value. RPBE, without dispersion, has the opposite sign to r²SCAN+rVV10."}, {"quantity": "reaction energy to the lowest product found", "definition": "The same equation's energy, to the lowest product of a separate search over sites and conformers, which a learned potential proposed and DFT relaxed. No path to that product was calculated. This case's series take this value. Its route or site, before it relaxed: at the grafted La, with H₂O passing the proton on. In it O151 is bonded to H153 and La112.", "eV": {"r²SCAN+rVV10": 0.43, "HSE06-D3(BJ)": 0.46, "rev-vdW-DF2": 0.32, "RPBE": -0.53}, "agreement": "The slab's 3 methods with dispersion agree on the sign, and span 0.14 eV, or 33% of r²SCAN+rVV10's value. RPBE, without dispersion, has the opposite sign to r²SCAN+rVV10."}, {"quantity": "reaction energy before anything leaves", "definition": "The energy of the path's end less that of the reactants apart.", "eV": {"r²SCAN+rVV10": -1.01, "HSE06-D3(BJ)": -0.98, "rev-vdW-DF2": -1.01, "RPBE": -0.49}, "agreement": "The slab's 3 methods with dispersion agree on the sign, and span 0.03 eV, or 3% of r²SCAN+rVV10's value. RPBE, without dispersion, has the same sign as r²SCAN+rVV10.", "zero_point_term_to_add_eV": {"r²SCAN+rVV10": 0.14}}, {"quantity": "desorption energy of what leaves", "definition": "The energy of the products apart less that of the path's end. It includes the surface's relaxation afterwards, and no barrier to it was searched for.", "eV": {"r²SCAN+rVV10": 1.5, "HSE06-D3(BJ)": 1.47, "rev-vdW-DF2": 1.37, "RPBE": -0.02}, "agreement": "The slab's 3 methods with dispersion agree on the sign, and span 0.13 eV, or 9% of r²SCAN+rVV10's value."}], "rate_constants": {"about": "log₁₀ of rates in s⁻¹ over one saddle at one site, by harmonic transition-state theory. Each takes its method's energies, and r²SCAN+rVV10's quantum vibrations of the atoms that the zero-point terms cover, with those under 50 cm⁻¹ raised to that. The spread is that of the methods with dispersion. It isn't the whole error, since tunnelling, other paths, anharmonic motion and the other atoms' entropy are left out. None is given where a barrier is too low for the theory, or from a molecule that the method binds by under 3kT. They haven't been checked against measurements, and aren't rates of growth or etching.", "tables": [{"of": "From the adsorbed complex over the saddle. The molecule can desorb instead, so this doesn't rank gases by how readily they react. The products lie above this saddle, so the whole step can be far slower.", "rates": [{"celsius": 100, "log10_per_second": {"r²SCAN+rVV10": -4.2, "HSE06-D3(BJ)": -5.5, "rev-vdW-DF2": -3.2, "RPBE": -2.2}, "spread_in_decades": 2.3}, {"celsius": 200, "log10_per_second": {"r²SCAN+rVV10": -0.5, "HSE06-D3(BJ)": -1.6, "rev-vdW-DF2": 0.3, "RPBE": 1.0}, "spread_in_decades": 1.9}, {"celsius": 300, "log10_per_second": {"r²SCAN+rVV10": 1.9, "HSE06-D3(BJ)": 1.0, "rev-vdW-DF2": 2.5, "RPBE": 3.1}, "spread_in_decades": 1.5}, {"celsius": 400, "log10_per_second": {"r²SCAN+rVV10": 3.6, "HSE06-D3(BJ)": 2.8, "rev-vdW-DF2": 4.1, "RPBE": 4.6}, "spread_in_decades": 1.3}]}, {"of": "Backwards from the path's end over the saddle. The molecule can desorb instead, so this doesn't rank gases by how readily they react.", "rates": [{"celsius": 100, "log10_per_second": {"r²SCAN+rVV10": 2.9, "HSE06-D3(BJ)": 0.6, "rev-vdW-DF2": 2.6, "RPBE": null}, "spread_in_decades": 2.3}, {"celsius": 200, "log10_per_second": {"r²SCAN+rVV10": 4.7, "HSE06-D3(BJ)": 2.9, "rev-vdW-DF2": 4.5, "RPBE": null}, "spread_in_decades": 1.8}, {"celsius": 300, "log10_per_second": {"r²SCAN+rVV10": 5.9, "HSE06-D3(BJ)": 4.3, "rev-vdW-DF2": 5.7, "RPBE": null}, "spread_in_decades": 1.6}, {"celsius": 400, "log10_per_second": {"r²SCAN+rVV10": 6.7, "HSE06-D3(BJ)": 5.4, "rev-vdW-DF2": 6.5, "RPBE": null}, "spread_in_decades": 1.3}]}]}, "notes": ["HSE06-D3(BJ)'s exact exchange is on VASP's coarser grid (PRECFOCK = Fast). "], "states": {"about": "All of these are r²SCAN+rVV10's, unless a key names another method. An atom's number is its place in the cell, and a bonded neighbour is any atom within about 1.3 times the sum of the covalent radii, which at a saddle can be a mere contact. Energies count from the surface before the step, with any arriving gas far away. An imaginary wavenumber is from DFT's curvature along a direction that the optimiser's model gave, so its size is roughly a lower limit. Stiff vibrations are the harmonic ones above 1300 cm⁻¹, of the atoms around the reacting bonds alone. A slab's gap and edges are those of the whole thin slab at its k-points, surface states and underside included, so they aren't the material's own. Where a molecule has no bound empty level, its LUMO is a state of its box. The dipole is the whole cell's, and is positive where its positive end is on top. Bader's charges are from VASP's smooth valence density, in basins that critic2 found, and in tests lay up to 0.23 e from those of our DFT code (about 6% of Si's, and 10% of H's). Bader's charges are left out where their basins were doubtful, and on a slab with covalent bonds between like atoms, where their signs can mislead. Hirshfeld's are on another scale, and are usually several times smaller. ", "in_order": [{"state": "the surface before the step", "is": "a minimum", "lengths_Å": {"La112–C132": 2.88, "La112–C133": 3.0, "La112–C137": 2.95, "La112–C138": 2.82, "La112–C139": 2.79}, "bonded_neighbours_Å": {"La112": "O104 2.30, O97 2.73, O106 2.91, 10 C at 2.79 to 3.00", "C132": "H140 1.08, C139 1.42, C133 1.42, La112 2.88", "C133": "C137 1.42, C132 1.42, C134 1.51, La112 3.00", "C137": "H148 1.09, C138 1.41, C133 1.42, La112 2.95", "C138": "H149 1.08, C139 1.41, C137 1.41, La112 2.82", "C139": "H150 1.08, C138 1.41, C132 1.42, La112 2.79"}, "gap_eV": {"r²SCAN+rVV10": 3.87, "HSE06-D3(BJ)": 4.52}, "band_edges_from_the_vacuum_eV": {"r²SCAN+rVV10": {"highest_filled": -5.41, "lowest_empty": -1.54}, "HSE06-D3(BJ)": {"highest_filled": -5.82, "lowest_empty": -1.3}}, "dipole_e_Å": -0.05}, {"state": "the first arriving gas", "is": "a molecule of H₂O", "lengths_Å": {"O151–H152": 0.96}, "stiff_vibrations_per_cm": [1629, 3778, 3882], "bonded_neighbours_Å": {"O151": "H152 0.96, H153 0.96", "H152": "O151 0.96"}, "bader_charges_e": {"O151": -1.25, "H152": 0.62}, "hirshfeld_charges_e": {"O151": -0.31, "H152": 0.15}, "homo_lumo_gap_eV": {"r²SCAN+rVV10": 7.19, "HSE06-D3(BJ)": 7.95}}, {"state": "the second arriving gas", "is": "a molecule of H₂O", "lengths_Å": {"O154–H155": 0.96}, "stiff_vibrations_per_cm": [1629, 3778, 3882], "bonded_neighbours_Å": {"O154": "H155 0.96, H156 0.96", "H155": "O154 0.96"}, "bader_charges_e": {"O154": -1.25, "H155": 0.62}, "hirshfeld_charges_e": {"O154": -0.31, "H155": 0.15}, "homo_lumo_gap_eV": {"r²SCAN+rVV10": 7.19, "HSE06-D3(BJ)": 7.95}}, {"state": "the adsorbed complex", "is": "a minimum off the path, the lowest that was found with the gas whole, which may lie at another site", "energy_eV": -1.72, "lengths_Å": {"H152–O154": 4.3, "O154–H155": 0.96, "O151–H152": 0.99, "O151–H101": 1.54, "H152–O104": 1.71}, "bonded_neighbours_Å": {"H101": "O98 1.02", "O104": "Si81 1.59, La112 2.36", "O151": "H153 0.97, H152 0.99", "H152": "O151 0.99", "O154": "H155 0.96, H156 0.99", "H155": "O154 0.96"}, "gap_eV": {"r²SCAN+rVV10": 3.78, "HSE06-D3(BJ)": 4.49}, "dipole_e_Å": 0.04}, {"state": "the path's start", "is": "a minimum", "energy_eV": -1.29, "lengths_Å": {"H152–O154": 1.8, "H155–C137": 3.9, "La112–O151": 2.65, "O154–H155": 1.02, "O151–H152": 0.98, "La112–C132": 3.08, "La112–C133": 3.19, "La112–C137": 2.97, "La112–C138": 2.77, "La112–C139": 2.85}}, {"state": "the saddle", "is": "a saddle", "energy_eV": -0.27, "lengths_Å": {"H152–O154": 1.51, "H155–C137": 1.32, "La112–O151": 2.54, "O154–H155": 1.38, "O151–H152": 1.04, "La112–C132": 3.86, "La112–C133": 4.34, "La112–C137": 3.87, "La112–C138": 3.06, "La112–C139": 3.03}, "angles_deg": {"H155–O154–H152": 87, "O151–H152–O154": 168, "O154–H155–C137": 168, "La112–C137–H155": 67, "H152–O151–La112": 104, "C132–La112–O151": 95, "C133–La112–O151": 80, "C137–La112–O151": 61, "C138–La112–O151": 64, "C139–La112–O151": 90}, "imaginary_wavenumber_per_cm": 917, "bonded_neighbours_Å": {"La112": "O104 2.24, O151 2.54, O97 2.68, O106 2.89, O77 3.00, C119 2.77, C120 2.78, C113 2.83, C118 2.84, C114 2.89, C139 3.03, C138 3.06", "C132": "H140 1.09, C133 1.38, C139 1.44", "C133": "C132 1.38, C137 1.46, C134 1.50", "C137": "H148 1.09, H155 1.32, C138 1.46, C133 1.46", "C138": "H149 1.09, C139 1.38, C137 1.46, La112 3.06", "C139": "H150 1.09, C138 1.38, C132 1.44, La112 3.03", "O151": "H153 0.97, H152 1.04, La112 2.54", "H152": "O151 1.04", "O154": "H156 0.96", "H155": "C137 1.32"}, "gap_eV": {"r²SCAN+rVV10": 3.7, "HSE06-D3(BJ)": 4.58}, "dipole_e_Å": 0.09}, {"state": "the path's end", "is": "a minimum", "energy_eV": -1.01, "lengths_Å": {"H152–O154": 1.01, "H155–C137": 1.1, "La112–O151": 2.26, "O154–H155": 3.2, "O151–H152": 1.62, "La112–C132": 4.24, "La112–C133": 4.57, "La112–C137": 4.06, "La112–C138": 3.31, "La112–C139": 3.45}, "bonded_neighbours_Å": {"La112": "O104 2.24, O151 2.26, O97 2.72, O106 2.96, C120 2.79, C119 2.80, C113 2.85, C118 2.88, C114 2.92", "C132": "H140 1.09, C133 1.36, C139 1.46", "C133": "C132 1.36, C134 1.50, C137 1.50", "C137": "H148 1.10, H155 1.10, C138 1.49, C133 1.50", "C138": "H149 1.08, C139 1.35, C137 1.49", "C139": "H150 1.09, C138 1.35, C132 1.46", "O151": "H153 0.96, La112 2.26", "H152": "O154 1.01", "O154": "H156 0.96, H152 1.01", "H155": "C137 1.10"}, "gap_eV": {"r²SCAN+rVV10": 3.23, "HSE06-D3(BJ)": 4.08}, "dipole_e_Å": 0.43}, {"state": "the surface after the step", "is": "a minimum", "lengths_Å": {"La112–O151": 2.24}, "stiff_vibrations_per_cm": [3858], "bonded_neighbours_Å": {"La112": "O151 2.24, O104 2.31, O97 2.66, O106 2.76, O77 2.90, H108 2.65, C120 2.81, C119 2.81, C113 2.82, C118 2.84, C114 2.86", "O151": "H153 0.96, La112 2.24"}, "gap_eV": {"r²SCAN+rVV10": 3.99, "HSE06-D3(BJ)": 4.63}, "band_edges_from_the_vacuum_eV": {"r²SCAN+rVV10": {"highest_filled": -5.42, "lowest_empty": -1.44}, "HSE06-D3(BJ)": {"highest_filled": -5.86, "lowest_empty": -1.23}}, "dipole_e_Å": 0.05}, {"state": "the first leaving gas", "is": "a molecule of C₈H₁₂", "lengths_Å": {"H155–C137": 1.1}, "bonded_neighbours_Å": {"C132": "H140 1.08, C133 1.35, C139 1.46", "C133": "C132 1.35, C134 1.50, C137 1.50", "C137": "H155 1.10, H148 1.10, C138 1.50, C133 1.50", "C138": "H149 1.08, C139 1.35, C137 1.50", "C139": "H150 1.08, C138 1.35, C132 1.46", "H155": "C137 1.10"}, "hirshfeld_charges_e": {"C132": -0.07, "C133": 0.0, "C137": -0.07, "C138": -0.06, "C139": -0.06, "H155": 0.05}, "homo_lumo_gap_eV": {"r²SCAN+rVV10": 3.96, "HSE06-D3(BJ)": 4.77}}, {"state": "the second leaving gas", "is": "a molecule of H₂O", "lengths_Å": {"H152–O154": 0.96}, "stiff_vibrations_per_cm": [1636, 3782, 3886], "bonded_neighbours_Å": {"H152": "O154 0.96", "O154": "H152 0.96, H156 0.96"}, "bader_charges_e": {"H152": 0.63, "O154": -1.24}, "hirshfeld_charges_e": {"H152": 0.15, "O154": -0.31}, "homo_lumo_gap_eV": {"r²SCAN+rVV10": 7.19, "HSE06-D3(BJ)": 7.96}}]}, "structures": {"about": "Positions in Å of the reacting groups and the atoms that hold them, with the vacuum along +z. The slab is periodic in its plane, so two bonded atoms may be printed a cell apart. The minima and saddles are r²SCAN+rVV10's.", "the path's start": "La112 6.59 9.92 15.56; C132 6.71 6.96 16.41; C133 5.30 7.15 16.48; C134 4.27 6.19 15.93; C135 4.14 4.98 16.87; C136 2.90 6.81 15.70; C137 5.08 8.18 17.43; C138 6.33 8.57 17.97; C139 7.33 7.81 17.33; H140 7.19 6.19 15.80; H141 4.63 5.78 14.97; H142 3.76 5.30 17.85; H143 5.11 4.51 17.03; H144 3.46 4.23 16.45; H145 2.92 7.57 14.90; H146 2.17 6.06 15.38; H147 2.52 7.27 16.62; H148 4.12 8.56 17.76; H149 6.47 9.33 18.73; H150 8.40 7.87 17.52; O151 4.88 11.21 17.12; H152 4.02 10.94 16.74; H153 4.98 12.14 16.89; O154 3.00 10.38 15.36; H155 3.77 10.71 14.78; H156 2.96 9.43 15.25", "the saddle": "La112 6.31 10.06 15.27; C132 5.97 6.32 16.18; C133 4.60 6.22 16.35; C134 3.77 5.03 16.00; C135 3.57 4.15 17.24; C136 2.41 5.39 15.39; C137 4.14 7.41 17.06; C138 5.36 8.13 17.44; C139 6.44 7.49 16.87; H140 6.59 5.60 15.66; H141 4.33 4.44 15.26; H142 3.00 4.68 18.01; H143 4.53 3.86 17.67; H144 3.03 3.24 16.97; H145 2.52 5.99 14.48; H146 1.87 4.48 15.14; H147 1.81 5.97 16.10; H148 3.34 7.30 17.80; H149 5.38 9.02 18.06; H150 7.48 7.79 16.96; O151 4.32 10.82 16.64; H152 3.55 10.21 16.33; H153 4.15 11.65 16.16; O154 2.65 9.18 15.69; H155 3.44 8.21 16.27; H156 1.83 9.04 16.20", "the path's end": "La112 6.29 10.03 15.35; C132 6.35 5.84 15.98; C133 5.06 5.76 16.40; C134 4.06 4.71 16.04; C135 3.67 3.87 17.26; C136 2.80 5.31 15.39; C137 4.83 6.85 17.41; C138 6.16 7.53 17.52; C139 7.03 6.93 16.68; H140 6.83 5.17 15.27; H141 4.53 4.05 15.31; H142 3.11 4.47 17.99; H143 4.55 3.46 17.76; H144 3.03 3.04 16.94; H145 3.03 5.85 14.46; H146 2.10 4.51 15.14; H147 2.29 6.01 16.07; H148 4.50 6.44 18.38; H149 6.35 8.35 18.20; H150 8.08 7.19 16.57; O151 4.57 10.02 16.83; H152 3.12 9.91 16.13; H153 4.47 10.60 17.59; O154 2.24 9.76 15.67; H155 4.05 7.55 17.11; H156 1.61 9.52 16.36"}, "notes_on_the_results": {"doubts": ["The path's start lies 0.43 eV above the adsorbed complex. No path up to it was converged, so a higher saddle may lie there. Or a much easier way may start from that complex."]}, "run_times": ["search for the lowest product with the learned potential PET-MAD and D3(BJ), 2 runs (156 to 170 atoms): 574 to 698 s each on 16 vCPUs (Intel Xeon).", "first guesses at the step's saddles with the learned potential PET-MAD and D3(BJ), 2 runs (156 to 170 atoms): 574 to 576 s each on 16 vCPUs (Intel Xeon).", "relaxations with a learned potential, and not DFT, 3 runs (133 to 156 atoms): 42 to 71 s each on one shared H100.", "checks of the proposed structures with the learned potential PET-MAD and D3(BJ), 3 runs (156 to 170 atoms): 131 to 551 s each on 8 vCPUs (AMD EPYC).", "r²SCAN+rVV10 relaxation in VASP, with the learned potential PET-MAD choosing the steps, 16 runs (112 to 156 atoms): 508 to 1,362 s each on 32 vCPUs (AMD EPYC, Intel Xeon).", "r²SCAN+rVV10 single point in VASP, after a rough start in RPBE, 19 runs (112 to 156 atoms): 322 to 2,098 s each on 32 vCPUs (AMD EPYC, Intel Xeon).", "r²SCAN+rVV10 relaxation of a molecule in VASP, with the learned potential PET-MAD choosing the steps, 6 runs (3 to 58 atoms): 71 to 5,376 s each on 8 vCPUs (AMD EPYC, Intel Xeon).", "r²SCAN+rVV10 single point of a molecule in VASP, after a rough start in RPBE, 5 runs (3 to 58 atoms): 74 to 1,313 s each on 8 vCPUs (AMD EPYC, Intel Xeon).", "search for the step's paths with the learned potential PET-MAD and D3(BJ) (156 atoms): 7,467 s on 16 vCPUs (Intel Xeon).", "searches for saddles and their ends with a learned potential, and not DFT, 3 runs (156 atoms): 29 to 317 s each on one shared H100.", "turning groups about their bonds, with no energies: 4 s on 4 vCPUs (AMD EPYC).", "r²SCAN+rVV10 search for saddles and their ends in VASP, with the learned potential PET-MAD choosing the steps (156 atoms): 24,710 s on 32 vCPUs (AMD EPYC).", "rev-vdW-DF2 single point in VASP, after a rough start in RPBE, 6 runs (133 to 156 atoms): 688 to 1,076 s each on 16 vCPUs (AMD EPYC, Intel Xeon).", "RPBE single point in VASP, after a rough start in RPBE, 6 runs (133 to 156 atoms): 507 to 1,109 s each on 16 vCPUs (AMD EPYC, Intel Xeon).", "HSE06-D3(BJ) single point in VASP, after a rough start in RPBE, 6 runs (133 to 156 atoms): 593 to 925 s each on 32 vCPUs (AMD EPYC, Intel Xeon).", "rev-vdW-DF2 single point of a molecule in VASP, after a rough start in RPBE, 3 runs (3 to 20 atoms): 31 to 220 s each on 8 vCPUs (AMD EPYC, Intel Xeon).", "RPBE single point of a molecule in VASP, after a rough start in RPBE, 3 runs (3 to 20 atoms): 17 to 115 s each on 8 vCPUs (AMD EPYC, Intel Xeon).", "HSE06-D3(BJ) single point of a molecule in VASP, after a rough start in RPBE, 3 runs (3 to 20 atoms): 24 to 53 s each on 8 vCPUs (AMD EPYC, Intel Xeon).", "r²SCAN+rVV10 force constants by finite differences in VASP, 5 runs (133 to 156 atoms): 1,499 to 11,930 s each on 32 vCPUs (AMD EPYC, Intel Xeon).", "r²SCAN+rVV10 force constants by finite differences in VASP, 3 runs (3 to 20 atoms): 363 to 4,111 s each on 8 vCPUs (AMD EPYC, Intel Xeon)."]}